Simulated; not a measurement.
{"formula": "Sc2Ir5GaB2", "space_group": "P4/mbm", "property": "electric field gradients and quadrupole couplings", "method": {"name": "r²SCAN", "program": "dft", "known_error": "These runs use's own PAW data, which differ from the ground state's."}, "notes": ["The gradients are for atoms at rest. Vzz is the tensor's principal value of largest size. A coupling is the size of eQVzz/h, for the isotope's tabulated quadrupole moment Q (Stone, IAEA, INDC(NDS)-0833, 2021). A site's number counts its element's sites in the structure's order.", "Spin–orbit coupling is left out, which can move the gradients at and beside Ir. In our tests it moved some heavy elements' by next to nothing, and Bi's in Bi₂Se₃ by over half."], "caution": "Some of these results are doubtful; see the notes after them.", "structure": {"cell": {"a": 9.366, "c": 3.038}, "sites": [["Sc", "4g", 0.176, 0.676, 0], ["Ir", "2c", 0, 0.5, 0.5], ["Ir", "8j", 0.0702, 0.2163, 0.5], ["Ga", "2a", 0, 0, 0], ["B", "4g", 0.3756, 0.8756, 0]], "relaxed_in": "r²SCAN", "starting_structure": "a calculated one from the Materials Project"}, "values": {"sites": {"Sc": {"Vzz_1e21_V_per_m2": 1.32, "asymmetry": 0.8, "isotope": "45Sc", "quadrupole_coupling_size_MHz": 7.04, "highest_NQR_line_MHz": 1.41}, "Ir1": {"Vzz_1e21_V_per_m2": 20.0, "asymmetry": 0.46, "Vzz_axis": "along c", "isotope": "191Ir", "quadrupole_coupling_size_MHz": 394, "highest_NQR_line_MHz": 204}, "Ir2": {"Vzz_1e21_V_per_m2": 11.9, "asymmetry": 0.47, "Vzz_axis": "along c", "isotope": "191Ir", "quadrupole_coupling_size_MHz": 234, "highest_NQR_line_MHz": 121}, "Ga": {"Vzz_1e21_V_per_m2": 4.79, "asymmetry": 0.0, "isotope": "69Ga", "quadrupole_coupling_size_MHz": 19.8, "highest_NQR_line_MHz": 9.9}, "B": {"Vzz_1e21_V_per_m2": 0.29, "asymmetry": 0.95, "isotope": "11B", "quadrupole_coupling_size_MHz": 0.287, "highest_NQR_line_MHz": 0.163}}}, "ground_state": {"method": "r²SCAN", "program": "dft", "energy_above_hull_meV_per_atom": 0, "magnetic_order": "none"}, "notes_on_the_results": {"notes": ["At Ir2, a coarser mesh of k-points changes the gradient by 5%.", "By Löwdin's projections in the DFT code, Ir1's d orbitals hold 7.88 electrons, and dxy + dx²−y² − (dxz + dyz)/2 − dz² is +0.08, with z along the axis of Vzz; Ir2's d orbitals hold 7.98 electrons, and dxy + dx²−y² − (dxz + dyz)/2 − dz² is +0.06, with z along the axis of Vzz. These counts move charge from anions to cations, so they compare only between sites with like neighbours, and to about 0.03 electron. A positive imbalance makes Vzz more positive, but uneven p orbitals, which aren't counted, often outweigh it.", "The gradient at Ir1 and Ir2 is less sure than the known error says.", "At Sc, Ga and B, a coarser mesh of k-points may change the gradient by up to a quarter, or by 0.04 × 10²¹ V/m² where it is small.", "Where the asymmetry is near 1, Vzz's sign and axis say little.", "The remaining notes are on the crystal's structure and ground state.", "The ground state's bands, in r²SCAN, touch or overlap only slightly, and that functional can close a real gap."]}, "run_times": {"this_property": ["r²SCAN single point with electric field gradients (20 atoms, 700 k-points): 6.2 min on 4 vCPUs (Intel Xeon).", "r²SCAN single point with electric field gradients on a coarser k-mesh as a check (20 atoms, 324 k-points): 30 s on 4 vCPUs (Intel Xeon).", "r²SCAN single point (20 atoms, 324 k-points): 19 s on 16 vCPUs (AMD EPYC).", "Together these used 32 vCPU-minutes."]}}